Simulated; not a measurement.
{"formula": "BaZnPF", "space_group": "P4/nmm", "property": "point defect", "of": {"defect": "Al on Zn's site"}, "method": {"name": "HSE06 supercell at one k-point, with the atoms held where r²SCAN left them after a search in PBEsol, and corrected for its size", "program": "VASP 6.6.1, with our DFT code for the band gap and the permittivities, and pydefect 0.10.1 for the correction"}, "notes": ["Charges from +1 to −1 were calculated, in a supercell of 64 atoms whose images lie 11.7 Å apart. There, at one mean-value k-point, away from Γ, VASP relaxed ten defect structures with PBEsol, and then, with r²SCAN, the best at each charge that the defect held. A relaxation stops, often at its first step in the second functional, once it is predicted to gain under 4 meV more in the first or 8 meV in the second, and that gain is counted. One that runs out of steps may have up to 50 meV left. The size correction (after Kumagai and Oba) uses a static permittivity of 12.8 to 17.4 by axis.", "Only the nearest neighbours are listed, so longer bonds may be left out.", "A shallow level's depth isn't the hybrid's own, since the model takes its mass and permittivity from the study in r²SCAN."], "caution": "Some of these results are doubtful; see the notes after them.", "structure": {"origin_choice": 2, "cell": {"a": 4.141, "c": 9.497}, "sites": [["Ba", "2c", 0.25, 0.25, 0.3312], ["Zn", "2a", 0.75, 0.25, 0], ["P", "2c", 0.25, 0.25, 0.8531], ["F", "2b", 0.75, 0.25, 0.5]], "relaxed_in": "r²SCAN", "starting_structure": "a measured one from the Crystallography Open Database"}, "values": {"host_band_gap_eV": 1.23, "stable_charges": [1, 0], "further_charges_may_be_stable": true, "transition_levels": [{"charges": "+1/0", "above_valence_band_eV": 1.21, "below_conduction_band_eV": 0.01, "kind": "shallow donor"}]}, "ground_state": {"method": "r²SCAN", "program": "our DFT code", "energy_above_hull_meV_per_atom": 0, "magnetic_order": "none"}, "notes_on_the_results": {"notes": ["VASP then ran HSE06 on two of the defect's structures and on the perfect cell, with the atoms held. Those are the states that were stable in r²SCAN or might become so, and the hybrid hasn't tested any other charge. The valence-band top is the perfect cell's highest level, moved by r²SCAN's step from its k-point to the true top, and the gap of 1.2 eV is HSE06's by our DFT code.", "As the Fermi level rises through the gap, the defect's charge goes from +1 to 0. (+1/0) is shallow: no deeper state of its electron was found, and a hydrogen-like model with a calculated band mass of 0.26 free-electron masses binds it by roughly 0.014 eV. No negative state was found to be stable in the gap.", "Counting from the valence-band top, the study from r²SCAN's energies, in the same gap, has (+1/0) shallow, about 0.014 eV from the conduction-band bottom by a hydrogen-like model.", "At a charge of +1, it has 4 P at 2.42 Å and 4 Zn at 2.98 Å, where Zn had 4 P at 2.50 Å and 4 Zn at 2.93 Å.", "In HSE06 some of the charge is in a band at a charge of 0, so that state is left out.", "At a charge of −1 the extra electrons spread widely from each of the search's usual starting structures that settled in PBEsol, whose conduction band lies too low. So four distorted starting structures were relaxed again at a k-point where that band lies 0.69 eV higher. None gave a settled structure with those electrons localised in the gap. A DX centre isn't ruled out.", "These further numbers aren't settled. A state at a charge of 0 isn't counted, since some of the charge is in a band. If it is counted, then by HSE06's own states, at +1 and 0, (+1/0) lies 0.19 eV inside the conduction band. The energy of so spread an electron depends on the cell. At its one k-point, the perfect crystal's lowest empty level lies 0.51 eV above the conduction-band bottom, and the electron gains up to 0.10 eV by exchange with itself.", "The remaining notes are on the crystal's structure and ground state.", "At its size, the gap in r²SCAN is typically 20 to 40% too narrow, by our tests, and can be under half the real one."], "on_the_method": {"known_error": "Twenty donors' levels were 0.13 eV from measured ones on average, but the eight deeper than 0.1 eV were 0.3 off and the worst 1.2."}}, "run_times": {"this_property": ["Our DFT code, r²SCAN single point (8 atoms, 64 k-points): 8 s on 4 vCPUs (AMD EPYC).", "Our DFT code, HSE06 single point (8 atoms, 147 k-points): 25 s on 16 vCPUs (Intel Xeon).", "Our DFT code, r²SCAN single point with band energies (8 atoms, 147 k-points, bands at 4 k-points): 6 s on 4 vCPUs (Intel Xeon).", "Our DFT code, r²SCAN DFPT Γ-point phonons, permittivity and Born charges with their ground state (8 atoms, 256 k-points, further k-points of its own for the field's response): 48 s on 16 vCPUs (AMD EPYC).", "pydefect, finite-size charge corrections, 10 runs: 2 to 3 s each on 4 vCPUs, summing to 25 s.", "Its runs, timed or not, include those on the perfect crystal, and the semilocal search for the defect's structures."]}}